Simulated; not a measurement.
{"formula": "Y3MgAg4", "space_group": "P4/mmm", "property": "relaxed structure and formation energy", "method": {"name": "r²SCAN", "program": "dft", "known_error": "On alloys and other crystals with few anions or none in our tests, it missed measured formation enthalpies by 0.05 eV per atom and volumes by 1.5% on average. Its competing phases and elements may have used any of our builds. Put on one zero, their energies agreed within 0.13 meV per atom in nine of ten, but about one magnetic run in fifty ended in another state."}, "notes": ["A learned potential took the relaxation's first steps, and DFT finished it. No distortion of lower symmetry was looked for, except any that an order of spins or orbitals brings, so the crystal may be unstable against one.", "The hull is built from a list of measured and predicted phases of these elements, in the same method. Most of those were relaxed by a learned potential and then loosely by DFT, which in a few left the potential's cell as it was.", "In our tests the cohesive energies of 22 transition metals missed by 0.4 eV per atom on average, and a compound carries its elements' errors in proportion.", "The states at the Fermi level are averaged over about 0.1 eV.", "A label such as Y1 counts that element's sites, in the structure's order.", "The formation energy is relative to hcp Y (ferromagnetic in r²SCAN, unlike the real metal; the moments lower that metal by about 40 meV per Y atom), hcp Mg and fcc Ag.", "Our list of phases has no other structure of this formula, so none was compared."], "values": {"formation_energy_eV_per_atom": -0.275, "energy_above_hull_meV_per_atom": 34, "cohesive_energy_eV_per_atom": 3.47, "band_gap_eV": 0.0, "states_at_fermi_level_per_eV_per_atom": 0.67, "unenhanced_sommerfeld_coefficient_mJ_per_K2_per_mol_of_atoms": 1.57, "density_g_per_cm3": 6.65, "volume_Å3_per_atom": 22.57, "magnetic_order": "none", "dimensions_of_bonding": 3, "is_polar": false, "nearest_neighbours_Å": {"Mg–Ag": 3.05, "Y–Ag": 3.05}, "neighbours": {"Y1": "8 Ag at 3.12 Å and 6 Y (4 at 3.55 and 2 at 3.59 Å)", "Y2": "8 Ag at 3.05 Å, 4 Mg at 3.55 Å and 2 Y at 3.59 Å", "Y3": "8 Ag at 3.12 Å, 4 Y at 3.55 Å and 2 Mg at 3.59 Å", "Mg": "8 Ag at 3.05 Å and 6 Y (4 at 3.55 and 2 at 3.59 Å)", "Ag": "6 Y (2 at 3.05 and 4 at 3.12 Å), 2 Mg at 3.05 Å and 5 Ag (1 at 3.47 and 4 at 3.55 Å)"}, "lowest_mixture_of_other_formulas": [{"formula": "YAg", "space_group": "Pm-3m", "share_of_atoms": 0.5, "formation_energy_eV_per_atom": -0.323, "structure_is_from": "the Materials Project"}, {"formula": "YMgAg2", "space_group": "Fm-3m", "share_of_atoms": 0.5, "formation_energy_eV_per_atom": -0.294, "structure_is_from": "the Materials Project"}], "energy_above_that_mixture_meV_per_atom": 34}, "structure": {"cell": {"a": 5.015, "c": 7.177}, "sites": [["Y", "1a", 0, 0, 0], ["Y", "1b", 0, 0, 0.5], ["Y", "1c", 0.5, 0.5, 0], ["Mg", "1d", 0.5, 0.5, 0.5], ["Ag", "4i", 0, 0.5, 0.2581]], "relaxed_in": "r²SCAN", "before_relaxation": {"source": "a calculated one from the Alexandria database", "space_group": "P4/mmm", "cell": {"a": 5.049, "c": 7.205}, "sites": [["Y", "1a", 0, 0, 0], ["Y", "1b", 0, 0, 0.5], ["Y", "1c", 0.5, 0.5, 0], ["Mg", "1d", 0.5, 0.5, 0.5], ["Ag", "4i", 0, 0.5, 0.2566]]}}, "notes_on_the_results": {"notes": ["No lower state came from starting with parallel or opposed spins."]}, "run_times": {"relaxation_and_ground_state": ["The learned potential PET-MAD, first guess at the structure, which DFT may not use (8 atoms): 11 s on 4 vCPUs (Intel Xeon).", "r²SCAN single point, 11 runs: from 7 s (8 atoms, 245 k-points, light settings) to 23 s (16 atoms, 96 k-points, spin-polarised, light settings) on 4 vCPUs (AMD EPYC), summing to 2.2 min.", "r²SCAN single point, 2 runs (16 atoms, spin-polarised, light settings): 14 s (96 k-points) and 19 s (128 k-points) on 16 vCPUs (AMD EPYC).", "r²SCAN relaxation (8 atoms, 216 k-points, 5 steps): 15 s on 4 vCPUs (AMD EPYC).", "r²SCAN single point with band energies (8 atoms, 256 k-points, bands at 144 k-points): 8 s on 16 vCPUs (AMD EPYC).", "Together these used 22 vCPU-minutes."]}}